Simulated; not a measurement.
{"film": "amorphous InGaZnO₄ of low density (5.53 g/cm³)", "defect": "one added H", "method": "Plane-wave PAW DFT in VASP 6.6.1, with the potentials In_d, Ga_d_GW, Zn, O and H, at 450 eV, in a periodic amorphous cell of about 72 metal atoms, made self-consistent at the one k-point (¼, ¼, ¼). Each run begins with a rough one in PBEsol, which in a charged cell gives a BRMIX warning, as it starts from neutral atoms. Every run is a single point at a structure that r²SCAN relaxed in our DFT code, in a cell that a learned potential had quenched. A defect's structure is a minimum from a search about one site. It needn't be the lowest there, nor its charge the stable one. The cell has one defect for about 100 O, and a uniform background cancels any charge. Its O are matched to the perfect film's by the least movement, which also names any vacant site, and a distance from the defect is from the nearest of that site and its H. The O K edge is the absorption of X-rays by one O's 1s electron, in the dipole approximation, as the mean of three polarisations. The cell is made self-consistent, without spin, with a whole 1s electron or half of one taken from that O and from the cell, in the meta-GGA r²SCAN or LAK. With that density held, the empty levels are found at four special k-points. A line's energy is its level, plus the cost in total energy of the whole hole in the same functional, plus one constant for each method, which puts crystalline ZnO's highest peak at 537.6 eV, the median of seven published spectra, which span 1.1 eV. Lines are Gaussians, 1 eV wide at half height, and there are no vibrations or excitations of a second electron. Everything is for 528 to 548 eV. The edge is where the cross-section first reaches 0.25 Mb, the mean energy is weighted by it, and a peak is a maximum that stands out by 3% of the highest. An initial-state shift is the depth of r²SCAN's 1s level with no hole, less the mean in the perfect cell. For that, the levels of the half of the atoms that lie furthest from the defect are aligned with the perfect cell's. The O is the hydroxyl's, or at a vacancy the one within 4 Å whose level the vacancy changes most, up or down. It's compared with the O at the same site of the perfect film. A film's spectrum would be the mean over all its O. The initial-state shifts aren't corrected for the charged defect's periodic images or background. In, Ga and Zn count as bonded to O within 2.65, 2.35 and 2.5 Å, and to H within 2.45, 2.2 and 2.25, and H to O within 1.3.", "film's_making": "The film is modelled by 8 cubic, periodic and stoichiometric cells of 168 atoms, with no surface and no hydrogen of their own. A learned potential cooled each from a melt, at 10 K/ps from 1,900 to 700 K, in a swollen box that it then released, which left it less dense, with wider voids. r²SCAN relaxed the cells to zero pressure, though a cube keeps a shear stress of about 1 GPa, and aged them: it put a vacancy (neutral, and +2) or a proton at each O, or a hydride beside each metal atom, relaxed, undid that and relaxed again, and kept any form that was over 0.04 eV lower with no O–O or metal–metal bond. A wider search can still find lower ones. A sputtered or ALD film isn't made so, and its structure may differ.", "known_errors": "At three sites in r²SCAN with a whole hole, a 3×3×3 mesh in place of the four k-points changed the cross-section by 1% on average, and moved the edge and peaks by at most 0.1 eV, though a faint peak can come or go. No larger cell was tried, and no second code has repeated a spectrum.", "lab_check": "Six measured peaks of crystalline β-Ga₂O₃, In₂O₃ and Mg(OH)₂ were compared with our nearest ones. On the scale that we had fixed beforehand, from the highest peaks of ZnO and MgO, r²SCAN's with a whole hole were 1.0 eV off on average, or 30% of the peaks' spacing, which misses our bar of 15%. That matched different peaks of MgO, so after seeing the spectra we set the scale here on ZnO alone. On it the miss is 0.5 eV (15%) with a whole hole in either functional, which is no fresh test. Half a hole does as well on the oxides, but gives no separate first peak in the hydroxide. The heights weren't checked, and we found no measured spectrum of a film like these or of a defect.", "series": "O K edges: added H atoms in amorphous InGaZnO₄ of low density (5.53 g/cm³)", "cell": {"name": "cell 6, site 106", "atoms_with_no_defect": "In24 Ga24 Zn24 O96", "side_Å": 13.27, "film's_density_g/cm³": 5.53}, "charge": "+1", "hydrogen_is": "a hydroxyl", "atoms_within_4_Å_of_the_defect_or_described_below,_by_their_numbers_in_this_cell,_xyz_in_Å": "H 168: 0.00 0.00 0.00; O 106: 0.38 -0.71 0.57; O 128: -0.89 1.11 -1.11; In 2: 1.74 -0.02 1.95; In 9: 0.43 -2.58 -0.39; O 122: -0.75 -1.74 -1.91; Ga 37: -2.54 1.12 -0.36; O 135: 1.92 1.88 1.17; Zn 68: 0.38 2.49 -1.81; In 21: -0.79 -0.03 -3.01; O 146: 0.17 1.20 3.12; O 109: -2.89 1.38 1.43; O 105: -3.47 -0.54 -0.48; O 138: 2.28 2.15 -1.65; Zn 48: -2.66 -2.20 -1.40; Zn 70: -1.81 1.40 3.10; Ga 47: 1.05 2.77 2.56; O 150: 0.39 -3.70 1.34; O 83: 0.52 1.46 -3.64", "about_this_form": ["A wider search in r²SCAN has since found a lower form at this site and charge.", "The film doesn't go back once this defect is undone, so its changes include a lasting rearrangement."], "O": "atom 106", "is": "a hydroxyl's O", "neighbours_(and_how_many_O_each_metal_has)": "In at 2.06 Å (5 O), In at 2.10 Å (6 O); H at 0.988 Å", "from_the_defect_Å": 0.99, "in_the_perfect_film": "Ga at 1.89 Å (4 O), In at 2.06 Å (5 O), In at 2.16 Å (6 O)", "moved_from_there_Å": 1.31, "initial-state_shift_in_r²SCAN_eV": 0.58, "of_which_the_change_from_the_perfect_film_eV": 0.26, "absorption_in_the_perfect_film": {"cross-section_in_Mb_at_every_0.5_eV_from_528_eV": {"r²SCAN, whole hole": "0.00 0.00 0.00 0.00 0.00 0.02 0.09 0.19 0.37 0.71 1.11 1.23 0.97 0.69 0.57 0.59 0.72 0.88 0.87 0.73 0.59 0.52 0.49 0.45 0.41 0.39 0.39 0.40 0.36 0.34 0.34 0.36 0.39 0.38 0.37 0.40 0.41 0.39 0.39 0.41 0.41", "r²SCAN, half a hole": "0.00 0.00 0.00 0.00 0.01 0.04 0.12 0.23 0.39 0.60 0.88 1.11 1.12 0.91 0.74 0.72 0.83 1.00 1.07 0.96 0.81 0.73 0.64 0.57 0.52 0.51 0.52 0.47 0.42 0.40 0.41 0.44 0.43 0.42 0.45 0.46 0.44 0.43 0.44 0.44 0.42", "LAK, whole hole": "0.00 0.00 0.00 0.00 0.01 0.04 0.12 0.21 0.42 0.76 1.12 1.17 0.90 0.68 0.61 0.63 0.76 0.88 0.80 0.62 0.50 0.46 0.44 0.41 0.39 0.37 0.39 0.40 0.35 0.33 0.34 0.37 0.38 0.37 0.37 0.41 0.41 0.39 0.39 0.40 0.38"}, "peaks_in_eV_(and_Mb)": {"r²SCAN, whole hole": "533.4 (1.25), 536.7 (0.90)", "r²SCAN, half a hole": "533.7 (1.15), 536.9 (1.07), 545.4 (0.47)", "LAK, whole hole": "533.3 (1.21), 536.5 (0.88), 545.8 (0.41)"}, "edge_eV": {"r²SCAN, whole hole": 531.71, "r²SCAN, half a hole": 531.56, "LAK, whole hole": 531.63}, "mean_energy_eV": {"r²SCAN, whole hole": 538.34, "r²SCAN, half a hole": 538.52, "LAK, whole hole": 538.28}}, "absorption_with_the_defect": {"cross-section_in_Mb_at_every_0.5_eV_from_528_eV": {"r²SCAN, whole hole": "0.00 0.00 0.00 0.00 0.00 0.00 0.00 0.01 0.03 0.10 0.24 0.41 0.50 0.62 0.69 0.72 0.69 0.76 1.00 1.10 0.98 0.97 1.10 1.11 1.04 0.91 0.71 0.53 0.44 0.41 0.41 0.44 0.44 0.36 0.31 0.32 0.36 0.38 0.40 0.35 0.29", "r²SCAN, half a hole": "0.00 0.00 0.00 0.00 0.00 0.00 0.00 0.02 0.05 0.13 0.26 0.36 0.43 0.57 0.70 0.72 0.59 0.52 0.59 0.68 0.67 0.72 0.91 1.07 1.25 1.43 1.42 1.15 0.85 0.68 0.66 0.63 0.52 0.43 0.40 0.42 0.45 0.48 0.44 0.37 0.34", "LAK, whole hole": "0.00 0.00 0.00 0.00 0.00 0.00 0.00 0.01 0.04 0.10 0.25 0.41 0.51 0.65 0.78 0.76 0.67 0.79 1.04 1.07 0.91 0.90 1.03 1.05 0.99 0.85 0.68 0.53 0.45 0.42 0.41 0.44 0.42 0.34 0.30 0.32 0.36 0.38 0.39 0.34 0.29"}, "peaks_in_eV_(and_Mb)": {"r²SCAN, whole hole": "537.4 (1.10), 539.3 (1.13), 543.7 (0.45), 546.9 (0.40)", "r²SCAN, half a hole": "535.3 (0.73), 540.7 (1.46), 546.5 (0.48)", "LAK, whole hole": "535.2 (0.79), 537.3 (1.10), 539.3 (1.06), 543.6 (0.45), 546.8 (0.39)"}, "edge_eV": {"r²SCAN, whole hole": 533.02, "r²SCAN, half a hole": 532.97, "LAK, whole hole": 533.01}, "mean_energy_eV": {"r²SCAN, whole hole": 539.47, "r²SCAN, half a hole": 540.16, "LAK, whole hole": 539.41}}, "change_from_the_perfect_film_eV": {"edge": {"r²SCAN, whole hole": 1.3, "r²SCAN, half a hole": 1.41, "LAK, whole hole": 1.38}, "mean energy": {"r²SCAN, whole hole": 1.13, "r²SCAN, half a hole": 1.64, "LAK, whole hole": 1.13}}, "run_times": ["r²SCAN ground state, with core levels and field gradients, in VASP, 2 runs (168 to 169 atoms): 768 to 847 s each on 16 vCPUs (AMD EPYC, Intel Xeon).", "r²SCAN single point with a core hole, and its absorption at that density, in VASP, 2 runs (168 to 169 atoms): 2,080 to 3,021 s each on 16 vCPUs (AMD EPYC, Intel Xeon).", "r²SCAN single point with half a core hole, and its absorption at that density, in VASP, 2 runs (168 to 169 atoms): 2,384 to 2,390 s each on 16 vCPUs (AMD EPYC).", "LAK single point with a core hole, and its absorption at that density, in VASP, 2 runs (168 to 169 atoms): 1,774 to 2,596 s each on 16 vCPUs (AMD EPYC).", "LAK ground state, with core levels and field gradients, in VASP, 2 runs (168 to 169 atoms): 911 to 924 s each on 16 vCPUs (AMD EPYC)."]}